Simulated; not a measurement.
{"formula": "MnCoAl2", "space_group": "P4/mmm", "property": "shifts of the vibrations at Γ with pressure", "method": {"name": "harmonic modes at Γ, from force constants by displacements in r²SCAN, in cells with 2% less and more volume, with the shape and atoms relaxed, in the same magnetic order", "program": "The DFT code, with our own scripts for the modes and their slopes", "known_error": "In our only test on a metal, Sb, the slope was nearly twice the measured one, while in 14 insulators without moments, half of 62 measured slopes, all under 10 cm⁻¹ per GPa, were met within 0.4."}, "notes": ["A Grüneisen parameter is −d ln ν/d ln V, and a slope is that times the frequency over the bulk modulus, both at zero pressure and 0 K.", "In our tests on 20 non-magnetic metals in r²SCAN, 1.5 times the k-points along each axis changed the highest line's Grüneisen parameter by 3% or less in 18, and by 10 and 14% in the other two.", "In our tests, two codes' Grüneisen parameters differed by up to 0.15 for lines above 170 cm⁻¹, and mostly by up to 0.4 for those from 90 to 150, and none under 90 was compared.", "The k-points can move a metal's low modes far: in our tests a denser mesh raised one by half in one metal, and made a large imaginary one real in another.", "The remaining notes are on the crystal's structure and ground state.", "r²SCAN puts the magnetic metals Cr, Fe and Co too low in energy beside many of their compounds, so one that has been made can seem unstable, most of all where that element is among its competing phases.", "r²SCAN can give a metal moments that are too large, or that the real one lacks, and can choose the wrong order."], "caution": "Some of these results are doubtful; see the notes after them.", "structure": {"cell": {"a": 2.801, "c": 6.32}, "sites": [["Mn", "1a", 0, 0, 0], ["Co", "1b", 0, 0, 0.5], ["Al", "2h", 0.5, 0.5, 0.2737]], "relaxed_in": "r²SCAN", "starting_structure": "a calculated one from the Materials Project"}, "values": {"highest_mode_slope_cm-1_per_GPa": 6.7, "highest_mode_gruneisen_parameter": 2.24, "least_gruneisen_parameter_of_modes_from_50_cm-1": 1.32, "modes": [{"frequency_cm-1": 193, "symmetry": "Eu", "allowed_in": "infrared", "gruneisen_parameter": 1.71, "slope_cm-1_per_GPa": 2.8, "kinetic_energy_and_motion": "Mn 58%, Co 41%"}, {"frequency_cm-1": 218, "symmetry": "A2u", "allowed_in": "infrared", "gruneisen_parameter": 2.14, "slope_cm-1_per_GPa": 3.9, "kinetic_energy_and_motion": "Mn 54%, Co 46%"}, {"frequency_cm-1": 279, "symmetry": "Eg", "allowed_in": "Raman", "gruneisen_parameter": 1.32, "slope_cm-1_per_GPa": 3.1, "kinetic_energy_and_motion": "Al 100%"}, {"frequency_cm-1": 323, "symmetry": "Eu", "allowed_in": "infrared", "gruneisen_parameter": 1.42, "slope_cm-1_per_GPa": 3.9, "kinetic_energy_and_motion": "Al 67%, Co 24%"}, {"frequency_cm-1": 337, "symmetry": "A2u", "allowed_in": "infrared", "gruneisen_parameter": 1.96, "slope_cm-1_per_GPa": 5.6, "kinetic_energy_and_motion": "Al 68%, Co 19%"}, {"frequency_cm-1": 354, "symmetry": "A1g", "allowed_in": "Raman", "gruneisen_parameter": 2.24, "slope_cm-1_per_GPa": 6.7, "kinetic_energy_and_motion": "Al 100%"}], "bulk_modulus_GPa": 119, "percent_change_of_axes_for_1_percent_of_volume": {"a": 0.27, "c": 0.45}}, "ground_state": {"method": "r²SCAN", "program": "dft", "energy_above_hull_meV_per_atom": 20, "magnetic_order": "ferrimagnetic"}, "notes_on_the_results": {"notes": ["If it's really a metal, free electrons largely hide the infrared lines.", "A separate calculation of its harmonic spectrum, by frozen waves, found no imaginary mode at its own wavevectors.", "The remaining notes are on the crystal's structure and ground state.", "Learned potentials relaxed some other structures of this formula and put them higher, and DFT didn't calculate them, so one may still be lower."]}, "run_times": {"this_property": ["r²SCAN relaxation in a fixed cell, 7 runs (4 atoms, 4,046 k-points, spin-polarised): from 10 s (1 step) to 19 s (3 steps) on 16 vCPUs (AMD EPYC), summing to 94 s.", "r²SCAN finite-difference Γ-point phonons with their ground state, 3 runs (4 atoms, 4,046 k-points, spin-polarised): 1.9 to 2.2 min each on 16 vCPUs (AMD EPYC), summing to 6.4 min.", "Together these used 2.1 vCPU-hours."]}}